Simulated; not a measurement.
{"fragment": "CH3NCH2", "formula": "C2H5N", "face": "δ-Ni₂Si(100)", "about": "Part of a network of reactions for the thermal atomic layer deposition of Ni2Si on itself. The slab was cut from the crystal at rev-vdW-DF2's lattice (a = 5.016, b = 3.715, c = 7.040 Å), and is 6.9 Å thick, with its lowest 44% of atoms held and Ni outermost. In rev-vdW-DF2 it had the lowest surface energy, by only 1 to 3%, of 57 endings of 9 low-index faces that aren't polar, each in its smallest cell, at chemical potentials midway between those of the film's equilibria with its two neighbouring solids. In rev-vdW-DF2's tests of this slab with Cl, CO and an adatom, a finer k-mesh than the energies' moved an energy of adsorption by up to 0.007 eV (0.5%), a wider cell (where the site was the same) by 0.009 eV (0.7%), and more held layers by 0.07 eV (5.0%), where the percentages are of those energies' mean size. The film is taken to be this form of the crystal, though it may grow in another, or be amorphous.", "method": "Plane-wave PAW DFT. rev-vdW-DF2 made the structures and vibrations, from starts that learned potentials proposed, and r²SCAN+rVV10, optB88-vdW and RPBE are single points on those structures. optB88-vdW is close kin to rev-vdW-DF2, so their agreement shows little, and RPBE has no dispersion, so it binds large fragments too weakly. A star marks what is adsorbed. Each fragment is alone in its cell on a clean face, where a film that grows is crowded and rough. Energies are electronic, with no zero-point energy unless they say so. The slab is Ni48Si24, with its lowest 32 atoms held, in a cell of 1.05 nm² by 25 Å, with a dipole correction. Its k-mesh is 2×2 shifted for structures and 3×3 for energies, which are extrapolated from a Gaussian smearing of 0.2 eV. Each energy had a search for lower electronic states. rev-vdW-DF2's also tested for a magnet, and the other methods have spin only where it found one. Free molecules and solids were relaxed in rev-vdW-DF2 too, in cells and meshes of their own, and each method has one cutoff for them and the slab. Atoms count as bonded within 1.22 times the sum of their covalent radii plus 0.1 Å, and hollows of different stacking aren't told apart. Wavenumbers are with the slab held still, so by the reduced mass the stretch of a bond to one of its atoms is too low, by up to about half where that atom is much the lighter.", "search": "The learned potential PET-MAD relaxed 112 starts, which were made by docking it at random sites. It then tried 64 changes to the lowest. Another learned potential relaxed 144 more starts. DFT relaxed 5 of the proposed structures.", "known_errors": ["Against 9 binding energies of H, O and small molecules on Ru, Rh and Ir, derived from measurements, the mean absolute error was 0.33 eV (29% of the mean size) in rev-vdW-DF2, 0.49 (43%) in r²SCAN+rVV10, 0.33 (29%) in optB88-vdW and 0.29 (25%) in RPBE. In rev-vdW-DF2, all of them were too strong. RPBE's error is mostly that of NH₃ and two alkanes, which it binds too weakly or not at all. In rev-vdW-DF2, 7 differences between them of over 0.2 eV (0.61 on average) were 25% off, and 100% had the right sign. So rev-vdW-DF2 missed our pass mark (0.2 eV and 25%, with differences under 50% off and 85% right in sign). Trends between faces are barely tested. No measured case had a halogen, a precursor or a large ligand, or was on Mo or a compound.", "A random 75 early fragments were searched again, about three times as hard and from another seed. In rev-vdW-DF2 that found a state over 0.1 eV lower (3% of a mean formation energy) in 6 of them, by at most 0.8 eV. The larger ones among them had had about 50 to 65 starts on PET-MAD, where later ones have 112."], "adsorption_energy_eV": {"reaction": "CH3NCH2(g) → CH3NCH2*", "rev-vdW-DF2": -1.5, "r²SCAN+rVV10": -1.66, "optB88-vdW": -1.52, "RPBE": -0.82, "range": "0.84 eV, 61% of their mean size (0.16 eV without RPBE)", "signs": "agree"}, "formation_energy_eV": {"reaction": "2 CH4(g) + NH3(g) → CH3NCH2* + 3 H2(g)", "rev-vdW-DF2": 1.61, "r²SCAN+rVV10": 1.83, "optB88-vdW": 1.53, "RPBE": 2.5, "range": "0.97 eV, 52% of their mean size (0.30 eV without RPBE)", "signs": "agree"}, "desorption": {"about": "Whole, by detailed balance with an ideal gas, assuming that every collision sticks with no barrier, on 15 sites a nm². It may react sooner. The adsorbate's atoms vibrate harmonically on a rigid slab, with imaginary modes and those under 50 cm⁻¹ raised to that, which understates the entropy of what is loosely bound.", "°C": [200, 300, 400], "rev-vdW-DF2_zero_point_change_on_adsorbing_eV": 0.07, "free_energy_of_adsorption_at_10_Pa_eV": {"rev-vdW-DF2": [-0.24, 0.0, 0.25], "r²SCAN+rVV10": [-0.4, -0.16, 0.08], "optB88-vdW": [-0.26, -0.01, 0.23], "RPBE": [0.44, 0.68, 0.92]}, "log10_rate_constant_per_s": {"rev-vdW-DF2": [1.5, 4.1, 5.8], "r²SCAN+rVV10": [-0.2, 2.6, 4.6], "optB88-vdW": [1.3, 3.9, 5.7], "RPBE": [8.8, 10.0, 10.9], "range": [9.0, 7.4, 6.3], "range_without_RPBE": [1.7, 1.5, 1.2]}}, "in_rev-vdW-DF2": {"bonded": "N to 1 Ni", "bonds_to_the_slab_Å": {"N4–Ni(s)": [1.93]}, "own_bonds_Å": {"C1–H2": 1.09, "C1–H3": 1.1, "C1–N4": 1.28, "N4–C5": 1.47, "C5–H6": 1.1, "C5–H7": 1.1, "C5–H8": 1.1}, "bader_charge_e": 0.04, "bader_charges_e": {"C1": 0.65, "H2": 0.07, "H3": 0.04, "N4": -1.12, "C5": 0.31, "H6": 0.04, "H7": 0.04, "H8": 0.01}, "work_function_eV": {"clean": 4.95, "with_it": 3.93}, "d_band_centre_of_the_bonded_atoms_when_clean_eV": -1.33, "largest_move_of_a_slab_atom_Å": 0.11, "wavenumbers_cm-1": "44 53 65 190 225 255 335 539 634 927 973 1084 1101 1217 1380 1408 1412 1445 1618 2918 2975 2988 3015 3086", "poses_and_their_eV_above_it_on_the_structures_mesh": [["N to 1 Ni", 0.0], ["C to 1 Ni; N to 1 Ni and 1 Si", 0.07], ["C to 1 Ni; N to 2 Ni", 0.09], ["C to 1 Ni; H to 1 Ni; N to 1 Ni", 0.15]], "structure_Å": "C1 0.00 0.00 2.79; H2 -0.38 0.93 2.36; H3 -0.04 -0.14 3.88; N4 0.48 -0.91 2.03; C5 0.98 -2.13 2.65; H6 2.03 -2.28 2.35; H7 0.42 -2.99 2.25; H8 0.90 -2.10 3.74; Ni(s) 0.58 -0.79 0.11"}, "run_times": ["a search for a fragment's poses with the learned potential PET-MAD (80 atoms): 356 s on 16 vCPUs (AMD EPYC).", "relaxations with a learned potential, and not DFT (80 atoms): 19 s on one shared H100.", "rev-vdW-DF2 relaxation of a slab, 6 runs (72 to 80 atoms): 23 to 328 s each on 16 vCPUs (AMD EPYC, Intel Xeon).", "rev-vdW-DF2 single point on a slab, with a search for lower electronic states, 4 runs (72 to 80 atoms): 17 to 291 s each on 16 vCPUs (AMD EPYC).", "r²SCAN+rVV10 single point on a slab, with a search for lower electronic states, 2 runs (72 to 80 atoms): 100 to 147 s each on 16 vCPUs (AMD EPYC).", "optB88-vdW single point on a slab, with a search for lower electronic states, 2 runs (72 to 80 atoms): 37 to 45 s each on 16 vCPUs (AMD EPYC).", "RPBE single point on a slab, with a search for lower electronic states, 2 runs (72 to 80 atoms): 30 to 54 s each on 16 vCPUs (AMD EPYC).", "rev-vdW-DF2 force constants of an adsorbate by finite differences in the DFT code, 2 runs (80 atoms): 325 to 661 s each on 16 vCPUs (AMD EPYC, Intel Xeon)."]}